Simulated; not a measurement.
{"formula": "WSe2", "space_group": "P-6m2", "property": "electronic permittivity and Born charges", "method": {"name": "HSE06 perturbation theory, with the ions held, on the structure from r²SCAN+rVV10", "program": "dft", "known_error": "In our tests of HSE06 on 19 crystals without moments, the electronic permittivity was typically 2% from the measured one, and at worst 35% too low."}, "notes": ["The indices and the reflectance, at normal incidence, hold well below the gap and above the vibrations, and the polarisability is by Clausius and Mossotti's relation. A single permittivity is a mean over directions, and the single index and the reflectance follow from the mean electronic permittivity. The principal indices are listed lowest first, and the birefringence is their spread.", "Tensors have x along a and y in the plane of a and b, and a Born tensor is that of the atom at its site's listed position, with a row for each direction of the field. An element's sites are numbered in the structure's order.", "The structure's stability wasn't tested in HSE06.", "The values leave out spin–orbit coupling.", "The remaining notes are on the crystal's structure and ground state.", "The gap in r²SCAN+rVV10 is typically 20 to 30% too narrow, by our tests.", "With spin–orbit coupling a gap in r²SCAN+rVV10 is usually too narrow, so it needn't be nearer the real one than the gap without."], "caution": "Some of these results are doubtful; see the notes after them.", "structure": {"cell": {"a": 3.303, "c": 26.503}, "sites": [["W", "1a", 0, 0, 0], ["W", "1d", "1/3", "2/3", 0.5], ["W", "2g", 0, 0, 0.2517], ["Se", "2g", 0, 0, 0.4372], ["Se", "2h", "1/3", "2/3", 0.0628], ["Se", "2i", "2/3", "1/3", 0.1889], ["Se", "2i", "2/3", "1/3", 0.3145]], "relaxed_in": "r²SCAN+rVV10", "starting_structure": "a calculated one from the Open Quantum Materials Database"}, "values": {"electronic_permittivity": 11.2, "refractive_index": 3.34, "principal_refractive_indices": [2.422, 3.721, 3.721], "birefringence": 1.299, "reflectance_below_the_gap": 0.291, "electronic_polarisability_Å3_per_formula_unit": 11.5, "electronic_permittivity_tensor": [[13.8, 0, 0], [0, 13.8, 0], [0, 0, 5.86]], "born_charges_e": [{"site": "W1", "mean": -0.97, "tensor": [[-1.21, 0, 0], [0, -1.21, 0], [0, 0, -0.5]]}, {"site": "W2", "mean": -0.97, "tensor": [[-1.18, 0, 0], [0, -1.18, 0], [0, 0, -0.53]]}, {"site": "W3", "mean": -1.0, "tensor": [[-1.22, 0, 0], [0, -1.22, 0], [0, 0, -0.57]]}, {"site": "Se1", "mean": 0.5, "tensor": [[0.61, 0, 0], [0, 0.61, 0], [0, 0, 0.3]]}, {"site": "Se2", "mean": 0.49, "tensor": [[0.6, 0, 0], [0, 0.6, 0], [0, 0, 0.25]]}, {"site": "Se3", "mean": 0.49, "tensor": [[0.61, 0, 0], [0, 0.61, 0], [0, 0, 0.27]]}, {"site": "Se4", "mean": 0.49, "tensor": [[0.6, 0, 0], [0, 0.6, 0], [0, 0, 0.27]]}]}, "measured": ["Measured on WSe2 (P63/mmc): refractive index 4.5.", "Measured on WSe2 (P63/mmc): refractive index 4.5 (at 589 nm, only one index listed).", "Measured on WSe2 (layered, uniaxial, P63/mmc): size of the birefringence 1.34 (at 1550 nm, optically negative, spectroscopic ellipsometry)."], "ground_state": {"method": "r²SCAN+rVV10", "program": "dft", "energy_above_hull_meV_per_atom": 5, "magnetic_order": "none"}, "notes_on_the_results": {"notes": ["Those differ slightly, which adds to the error of any difference between the runs, and can by itself fail a check.", "The field's k-mesh was a little too coarse. So HSE06's response is corrected by two thirds of the change that r²SCAN shows from that mesh to a converged one, since HSE06's electronic permittivity changed by about that share in our tests. Uncorrected, the mean electronic permittivity is 10.94.", "Where the gap without exact exchange is narrow or closed, as it is here, HSE06's electronic permittivity can be far off.", "The remaining notes are on the crystal's structure and ground state.", "The crystal lies 5 meV per atom above another structure of this formula, a measured one (COD 9012193) in space group P6_3/mmc."]}, "run_times": {"this_property": ["HSE06 single point (12 atoms, 27 k-points): 18 s on 16 vCPUs (AMD EPYC).", "HSE06 DFPT permittivity and Born charges with their ground state (12 atoms, 27 k-points): 6.2 min on 16 vCPUs (AMD EPYC).", "r²SCAN DFPT permittivity and Born charges with their ground state (12 atoms, 27 k-points): 2.4 min on 4 vCPUs (AMD EPYC).", "r²SCAN DFPT permittivity and Born charges with their ground state (12 atoms, 64 k-points, further k-points of its own for the field's response): 17 s on 16 vCPUs (AMD EPYC).", "Together these used 2.0 vCPU-hours."]}}